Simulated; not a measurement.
{"formula": "C4H10ClNO", "space_group": "P-1", "property": "band gap", "method": {"name": "HSE06, without phonons or spin–orbit coupling, but for the values that name the coupling", "program": "dft", "known_error": "In our tests on crystals of molecules or rare-gas atoms, HSE06's gap was 2 to 4.6 eV narrower than our G₀W₀'s and 3.8 narrower than one measured band gap, though 0.3 above one edge of absorption."}, "notes": ["HSE06's band edges were sought on its k-mesh, at points where the ground state's bands lie at or near their edges, and where its own levels pointed to a narrower gap. So a place that symmetry doesn't fix is usually taken from those bands, and is only rough.", "Coordinates of k are in the reciprocal axes of the conventional cell."], "values": {"band_gap_eV": 6.9, "gap_type": "indirect", "valence_top_at": "near k = (0.38, −0.44, 0.33)", "conduction_bottom_at": "zone-boundary point k = (0, 0.5, 0)", "least_direct_gap_eV": 7.06, "least_direct_gap_at": "near k = (0.11, −0.34, 0.25)", "band_gap_with_spin_orbit_eV": 6.9}, "structure": {"cell": {"a": 4.956, "b": 7.762, "c": 8.14, "alpha": 99.5, "beta": 104.37, "gamma": 93.8}, "sites": [["C", "2i", 0.0616, 0.3045, 0.3681], ["C", "2i", 0.0724, 0.1569, 0.2169], ["C", "2i", 0.0858, 0.4373, 0.2517], ["C", "2i", 0.2334, 0.8346, 0.4992], ["H", "2i", 0.0825, 0.4785, 0.7681], ["H", "2i", 0.0535, 0.826, 0.387], ["H", "2i", 0.1051, 0.9455, 0.8257], ["H", "2i", 0.149, 0.7246, 0.9872], ["H", "2i", 0.232, 0.3181, 0.4858], ["H", "2i", 0.202, 0.2898, 0.0307], ["H", "2i", 0.2903, 0.5124, 0.2801], ["H", "2i", 0.2707, 0.1008, 0.2287], ["H", "2i", 0.2591, 0.9635, 0.5834], ["H", "2i", 0.4199, 0.8174, 0.4534], ["O", "2i", 0.1983, 0.6971, 0.5911], ["N", "2i", 0.05, 0.2895, 0.0992], ["Cl", "2i", 0.453, 0.2407, 0.8637]], "relaxed_in": "r²SCAN+rVV10", "starting_structure": "a measured one from the Crystallography Open Database"}, "ground_state": {"method": "r²SCAN+rVV10", "program": "dft", "energy_above_hull_meV_per_atom": 217, "band_gap_eV": 5.79, "magnetic_order": "none"}, "notes_on_the_results": {"notes": ["Spin–orbit coupling doesn't change the gap in r²SCAN on this structure, and so is taken not to change HSE06's.", "The remaining notes are on the crystal's structure and ground state.", "Its volume ends 5% smaller than in the measured structure from which it began. The calculation leaves out thermal and zero-point expansion.", "Another structure of this formula, a measured one (COD 2102701) in space group P2_1/c, made of separate Cl and C₄H₁₀ON groups whose atoms are bonded differently, lies 58 meV per atom below the crystal."]}, "run_times": {"this_property": ["HSE06 single point with band energies (34 atoms, 20 k-points, bands at 9 k-points): 18 s on 16 vCPUs (AMD EPYC).", "r²SCAN single point, 2 runs (34 atoms): 7 s (40 k-points) and 11 s (144 k-points) on 16 vCPUs (AMD EPYC).", "r²SCAN single point with band energies, 3 runs (34 atoms, 40 k-points): from 6 s (bands at 15 k-points) to 10 s (bands at 156 k-points) on 16 vCPUs (AMD EPYC), summing to 24 s.", "r²SCAN+SOC single point with band energies (34 atoms, 40 k-points, with a search for the band edges over many further k-points): 14 s on 16 vCPUs (AMD EPYC).", "Together these used 20 vCPU-minutes.", "Of these, the runs added for a study of the band edges with spin–orbit coupling (methods run: r²SCAN, r²SCAN+SOC) used 15 vCPU-minutes.", "A calculation may also rest on runs that weren't added for it."]}}